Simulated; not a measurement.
{"formula": "Na3RhO4", "space_group": "P2/c", "property": "orbital make-up of the electronic states", "method": {"name": "r²SCAN, with Löwdin's projections of the states", "program": "our DFT code", "known_error": "In our tests on 61 crystals, our DFT code and VASP agreed within 0.05 eV on a centre and 1 point on a share nine times in ten, but another choice of orbitals often changes a share by 10 to 60% of itself, and typically moves a centre by 0.1 eV, or by 0.3 for an early metal's d and 0.7 for a metal's p."}, "notes": ["Our DFT code projects the states on free atoms' orbitals, made orthogonal by Löwdin's method, and our own script averages over energy, so counts and shares are approximate.", "A shell's centre is the mean energy of the middle 80% of its filled states, over all its element's atoms, and its marks are the means around their 10% and 90% points. Its count includes its share of the bonds, so a formally empty shell has one too.", "What a shell has below the lowest energy that is counted, as in the 2s bands of N, O and F, is left out, so its count can be short.", "Energies are from the Fermi level, and states are counted down to −12 eV. A shell may have gaps between its marks, so its centre is a mean and needn't be a level. Weight in a distant band can pull a mark far out, and the centre too.", "Densities of states are of both spins, and are converged to about 5%, except beside narrow peaks and in dips. Those at the Fermi level are averaged over about 0.1 eV, so beside a steep edge they take in its tail.", "The rest of the states lies in shells that aren't named, such as most elements' outer s, or in no orbital, as between the atoms. Most metals' empty p shells aren't projected on, so their neighbours' counts and shares take in part of that weight.", "The remaining notes are on the crystal's structure and ground state.", "Without a U, r²SCAN can turn an insulating oxide or halide with moments into a metal.", "r²SCAN can give a metal moments that are too large, or that the real one lacks, and can choose the wrong order."], "caution": "The crystal's structure or ground state is in some doubt; see the notes after the results.", "structure": {"cell": {"a": 5.653, "b": 6.425, "c": 5.38, "beta": 109.76}, "sites": [["Na", "2e", 0, 0.1189, 0.25], ["Na", "2e", 0, 0.619, 0.25], ["Na", "2f", 0.5, 0.3809, 0.25], ["Rh", "2f", 0.5, 0.8729, 0.25], ["O", "4g", 0.2765, 0.3324, 0.5381], ["O", "4g", 0.3045, 0.1007, 0.9971]], "relaxed_in": "r²SCAN", "starting_structure": "a calculated one from the Alexandria database"}, "values": {"filled_shells": {"Rh 4d": {"electrons_per_atom": 6.8, "centre_eV": -4.17, "lower_mark_eV": -6.2, "upper_mark_eV": -0.6}, "O 2p": {"electrons_per_atom": 5.0, "centre_eV": -2.95, "lower_mark_eV": -5.7, "upper_mark_eV": -1.1}}, "states_at_the_fermi_level_per_eV_per_atom": 0.21, "mean_states_per_eV_per_atom_in_ranges_from_the_fermi_level": {"−1.5 to 0 eV": 0.45, "−0.3 to 0 eV": 0.28, "0 to 0.3 eV": 0.25, "0 to 1.5 eV": 0.17}, "shares_at_the_fermi_level_percent": {"O 2p": 50, "Rh 4d": 46, "the rest": 4}, "states_at_the_fermi_level_per_eV_per_atom_of_its_element": {"Rh 4d": 0.77, "O 2p": 0.21}}, "ground_state": {"method": "r²SCAN", "program": "our DFT code", "energy_above_hull_meV_per_atom": 18, "magnetic_order": "antiferromagnetic", "kind_of_order_is_decided_in_this_method": false}, "notes_on_the_results": {"notes": ["Within 1.5 eV of the Fermi level the density of states, per eV and atom and averaged over about 0.1 eV, is highest (0.86) at −1.20 eV. It stays above half of that from −2.88 to −1.07 eV, which reaches beyond those 1.5 eV. Within 1.5 eV of the Fermi level it is lowest (0.000) at +1.35 eV.", "The remaining notes are on the crystal's structure and ground state.", "The crystal lies 18 meV per atom above another structure of this formula, one from our own calculations in space group C2/m.", "The magnetic order is undecided, since the lowest states are too close to rank with confidence.", "The ground state leaves out spin–orbit coupling, which is strong on Rh, and can change or remove the moments, and with them the order and any gap."]}, "run_times": {"this_property": ["Our DFT code, r²SCAN single point with density of states (32 atoms, 168 k-points, 910-point k-mesh for the density of states, spin-polarised): 5.1 min on 16 vCPUs (Intel Xeon)."]}}